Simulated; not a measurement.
{"formula": "Cs4B9S9", "space_group": "P-1", "property": "infrared spectrum", "method": {"name": "r²SCAN, from the harmonic vibrations at Γ and the Born charges", "program": "dft", "known_error": "In our tests of r²SCAN on 200 measured infrared and Raman lines of 41 crystals, half of the frequencies were within 1.6% and nine in ten within 7%, soft ones worst, but no intensity was compared with a measurement."}, "notes": ["By symmetry, the optical modes are 66Ag, seen in Raman spectra alone; and 63Au, seen in infrared spectra alone.", "Only a few kinds of bond are examined in naming a mode's motion, so it may also stretch others.", "The lines are at their harmonic, transverse frequencies. Stability away from Γ wasn't calculated. Intensities are areas, averaged over directions and for a mole of the formula as it's written. A relative one has the largest as 100, and is null where symmetry forbids the line. Only the main shares of the kinetic energy are given.", "The remaining notes are on the crystal's structure and ground state.", "The gap in r²SCAN is typically 20 to 30% too narrow, by our tests."], "values": {"infrared_active_lines": 63, "strongest_line_cm-1": 927, "its_intensity_km_per_mol": 998, "total_intensity_km_per_mol": 4530, "highest_polar_longitudinal_frequency_cm-1": 1014, "lines": [{"frequency_cm-1": 26, "symmetry": "Ag", "relative_intensity": null, "raman_active": true, "kinetic_energy": "Cs 90%"}, {"frequency_cm-1": 28, "symmetry": "Ag", "relative_intensity": null, "raman_active": true, "kinetic_energy": "Cs 99%"}, {"frequency_cm-1": 30, "symmetry": "Au", "relative_intensity": 1, "raman_active": false, "kinetic_energy": "Cs 92%"}, {"frequency_cm-1": 32, "symmetry": "Au", "relative_intensity": 0, "raman_active": false, "kinetic_energy": "Cs 97%"}, {"frequency_cm-1": 33, "symmetry": "Ag", "relative_intensity": null, "raman_active": true, "kinetic_energy": "Cs 95%"}, {"frequency_cm-1": 35, "symmetry": "Ag", "relative_intensity": null, "raman_active": true, "kinetic_energy": "Cs 75%, S 22%"}, {"frequency_cm-1": 39, "symmetry": "Au", "relative_intensity": 0, "raman_active": false, "kinetic_energy": "Cs 94%"}, {"frequency_cm-1": 40, "symmetry": "Au", "relative_intensity": 2, "raman_active": false, "kinetic_energy": "Cs 82%"}, {"frequency_cm-1": 42, "symmetry": "Ag", "relative_intensity": null, "raman_active": true, "kinetic_energy": "Cs 94%"}, {"frequency_cm-1": 44, "symmetry": "Ag", "relative_intensity": null, "raman_active": true, "kinetic_energy": "Cs 89%"}, {"frequency_cm-1": 47, "symmetry": "Au", "relative_intensity": 0, "raman_active": false, "kinetic_energy": "Cs 96%"}, {"frequency_cm-1": 47, "symmetry": "Ag", "relative_intensity": null, "raman_active": true, "kinetic_energy": "Cs 92%"}, {"frequency_cm-1": 49, "symmetry": "Au", "relative_intensity": 0, "raman_active": false, "kinetic_energy": "Cs 83%"}, {"frequency_cm-1": 50, "symmetry": "Ag", "relative_intensity": null, "raman_active": true, "kinetic_energy": "Cs 94%"}, {"frequency_cm-1": 52, "symmetry": "Au", "relative_intensity": 0, "raman_active": false, "kinetic_energy": "Cs 86%"}, {"frequency_cm-1": 52, "symmetry": "Ag", "relative_intensity": null, "raman_active": true, "kinetic_energy": "Cs 93%"}, {"frequency_cm-1": 57, "symmetry": "Ag", "relative_intensity": null, "raman_active": true, "kinetic_energy": "Cs 77%, S 21%"}, {"frequency_cm-1": 58, "symmetry": "Au", "relative_intensity": 0, "raman_active": false, "kinetic_energy": "Cs 94%"}, {"frequency_cm-1": 63, "symmetry": "Au", "relative_intensity": 5, "raman_active": false, "kinetic_energy": "Cs 61%, S 27%"}, {"frequency_cm-1": 64, "symmetry": "Ag", "relative_intensity": null, "raman_active": true, "kinetic_energy": "Cs 75%, S 22%"}, {"frequency_cm-1": 67, "symmetry": "Ag", "relative_intensity": null, "raman_active": true, "kinetic_energy": "Cs 66%, S 31%"}, {"frequency_cm-1": 67, "symmetry": "Au", "relative_intensity": 6, "raman_active": false, "kinetic_energy": "Cs 52%, S 34%"}, {"frequency_cm-1": 72, "symmetry": "Au", "relative_intensity": 2, "raman_active": false, "kinetic_energy": "Cs 72%, S 21%"}, {"frequency_cm-1": 73, "symmetry": "Ag", "relative_intensity": null, "raman_active": true, "kinetic_energy": "Cs 83%, S 15%"}, {"frequency_cm-1": 78, "symmetry": "Ag", "relative_intensity": null, "raman_active": true, "kinetic_energy": "S 70%, Cs 20%", "motion": "turns B₁₈S₁₈ groups"}, {"frequency_cm-1": 80, "symmetry": "Au", "relative_intensity": 3, "raman_active": false, "kinetic_energy": "Cs 62%, S 28%"}, {"frequency_cm-1": 89, "symmetry": "Ag", "relative_intensity": null, "raman_active": true, "kinetic_energy": "S 75%"}, {"frequency_cm-1": 90, "symmetry": "Au", "relative_intensity": 2, "raman_active": false, "kinetic_energy": "S 81%", "motion": "bends B₁₈S₁₈ groups"}, {"frequency_cm-1": 98, "symmetry": "Ag", "relative_intensity": null, "raman_active": true, "kinetic_energy": "S 82%", "motion": "bends B₁₈S₁₈ groups"}, {"frequency_cm-1": 99, "symmetry": "Au", "relative_intensity": 5, "raman_active": false, "kinetic_energy": "S 86%", "motion": "bends B₁₈S₁₈ groups"}, {"frequency_cm-1": 106, "symmetry": "Ag", "relative_intensity": null, "raman_active": true, "kinetic_energy": "S 88%", "motion": "bends B₁₈S₁₈ groups"}, {"frequency_cm-1": 110, "symmetry": "Au", "relative_intensity": 2, "raman_active": false, "kinetic_energy": "S 84%", "motion": "bends B₁₈S₁₈ groups"}, {"frequency_cm-1": 118, "symmetry": "Au", "relative_intensity": 5, "raman_active": false, "kinetic_energy": "S 81%", "motion": "bends B₁₈S₁₈ groups"}, {"frequency_cm-1": 123, "symmetry": "Ag", "relative_intensity": null, "raman_active": true, "kinetic_energy": "S 92%", "motion": "bends B₁₈S₁₈ groups"}, {"frequency_cm-1": 124, "symmetry": "Ag", "relative_intensity": null, "raman_active": true, "kinetic_energy": "S 84%", "motion": "bends B₁₈S₁₈ groups"}, {"frequency_cm-1": 126, "symmetry": "Au", "relative_intensity": 0, "raman_active": false, "kinetic_energy": "S 91%", "motion": "bends B₁₈S₁₈ groups"}, {"frequency_cm-1": 131, "symmetry": "Ag", "relative_intensity": null, "raman_active": true, "kinetic_energy": "S 93%", "motion": "bends B₁₈S₁₈ groups"}, {"frequency_cm-1": 133, "symmetry": "Au", "relative_intensity": 5, "raman_active": false, "kinetic_energy": "S 79%", "motion": "bends B₁₈S₁₈ groups"}, {"frequency_cm-1": 135, "symmetry": "Ag", "relative_intensity": null, "raman_active": true, "kinetic_energy": "S 92%", "motion": "bends B₁₈S₁₈ groups"}, {"frequency_cm-1": 138, "symmetry": "Au", "relative_intensity": 0, "raman_active": false, "kinetic_energy": "S 98%", "motion": "bends B₁₈S₁₈ groups"}, {"frequency_cm-1": 142, "symmetry": "Au", "relative_intensity": 0, "raman_active": false, "kinetic_energy": "S 96%", "motion": "bends B₁₈S₁₈ groups"}, {"frequency_cm-1": 148, "symmetry": "Ag", "relative_intensity": null, "raman_active": true, "kinetic_energy": "S 99%", "motion": "bends B₁₈S₁₈ groups"}, {"frequency_cm-1": 150, "symmetry": "Au", "relative_intensity": 0, "raman_active": false, "kinetic_energy": "S 97%", "motion": "bends B₁₈S₁₈ groups"}, {"frequency_cm-1": 166, "symmetry": "Au", "relative_intensity": 0, "raman_active": false, "kinetic_energy": "S 94%", "motion": "bends B₁₈S₁₈ groups"}, {"frequency_cm-1": 173, "symmetry": "Au", "relative_intensity": 0, "raman_active": false, "kinetic_energy": "S 94%", "motion": "bends B₁₈S₁₈ groups"}, {"frequency_cm-1": 180, "symmetry": "Ag", "relative_intensity": null, "raman_active": true, "kinetic_energy": "S 95%", "motion": "bends B₁₈S₁₈ groups"}, {"frequency_cm-1": 191, "symmetry": "Ag", "relative_intensity": null, "raman_active": true, "kinetic_energy": "S 95%", "motion": "bends B₁₈S₁₈ groups"}, {"frequency_cm-1": 195, "symmetry": "Au", "relative_intensity": 0, "raman_active": false, "kinetic_energy": "S 96%", "motion": "bends B₁₈S₁₈ groups"}, {"frequency_cm-1": 199, "symmetry": "Ag", "relative_intensity": null, "raman_active": true, "kinetic_energy": "S 86%", "motion": "bends B₁₈S₁₈ groups"}, {"frequency_cm-1": 204, "symmetry": "Ag", "relative_intensity": null, "raman_active": true, "kinetic_energy": "S 86%", "motion": "bends B₁₈S₁₈ groups"}, {"frequency_cm-1": 206, "symmetry": "Ag", "relative_intensity": null, "raman_active": true, "kinetic_energy": "S 93%", "motion": "bends B₁₈S₁₈ groups"}, {"frequency_cm-1": 206, "symmetry": "Ag", "relative_intensity": null, "raman_active": true, "kinetic_energy": "S 85%", "motion": "bends B₁₈S₁₈ groups"}, {"frequency_cm-1": 209, "symmetry": "Ag", "relative_intensity": null, "raman_active": true, "kinetic_energy": "S 94%", "motion": "bends B₁₈S₁₈ groups"}, {"frequency_cm-1": 211, "symmetry": "Au", "relative_intensity": 2, "raman_active": false, "kinetic_energy": "S 89%", "motion": "bends B₁₈S₁₈ groups"}, {"frequency_cm-1": 214, "symmetry": "Au", "relative_intensity": 0, "raman_active": false, "kinetic_energy": "S 92%", "motion": "bends B₁₈S₁₈ groups"}, {"frequency_cm-1": 215, "symmetry": "Au", "relative_intensity": 0, "raman_active": false, "kinetic_energy": "S 93%", "motion": "bends B₁₈S₁₈ groups"}, {"frequency_cm-1": 216, "symmetry": "Ag", "relative_intensity": null, "raman_active": true, "kinetic_energy": "S 93%", "motion": "bends B₁₈S₁₈ groups"}, {"frequency_cm-1": 262, "symmetry": "Au", "relative_intensity": 0, "raman_active": false, "kinetic_energy": "S 77%, B 23%", "motion": "bends B₁₈S₁₈ groups"}, {"frequency_cm-1": 307, "symmetry": "Au", "relative_intensity": 3, "raman_active": false, "kinetic_energy": "S 76%, B 24%", "motion": "bends B₁₈S₁₈ groups"}, {"frequency_cm-1": 309, "symmetry": "Au", "relative_intensity": 3, "raman_active": false, "kinetic_energy": "S 76%, B 24%", "motion": "bends B₁₈S₁₈ groups"}, {"frequency_cm-1": 335, "symmetry": "Ag", "relative_intensity": null, "raman_active": true, "kinetic_energy": "S 87%", "motion": "stretches B–S"}, {"frequency_cm-1": 337, "symmetry": "Ag", "relative_intensity": null, "raman_active": true, "kinetic_energy": "S 86%", "motion": "stretches B–S"}, {"frequency_cm-1": 344, "symmetry": "Ag", "relative_intensity": null, "raman_active": true, "kinetic_energy": "S 89%", "motion": "stretches B–S"}, {"frequency_cm-1": 358, "symmetry": "Ag", "relative_intensity": null, "raman_active": true, "kinetic_energy": "S 90%", "motion": "stretches B–S"}, {"frequency_cm-1": 359, "symmetry": "Ag", "relative_intensity": null, "raman_active": true, "kinetic_energy": "S 90%", "motion": "stretches B–S symmetrically"}, {"frequency_cm-1": 359, "symmetry": "Au", "relative_intensity": 0, "raman_active": false, "kinetic_energy": "S 94%", "motion": "stretches B–S"}, {"frequency_cm-1": 361, "symmetry": "Au", "relative_intensity": 0, "raman_active": false, "kinetic_energy": "S 93%", "motion": "stretches B–S"}, {"frequency_cm-1": 376, "symmetry": "Ag", "relative_intensity": null, "raman_active": true, "kinetic_energy": "S 95%", "motion": "stretches B–S"}, {"frequency_cm-1": 380, "symmetry": "Au", "relative_intensity": 0, "raman_active": false, "kinetic_energy": "S 94%", "motion": "stretches B–S"}, {"frequency_cm-1": 425, "symmetry": "Au", "relative_intensity": 0, "raman_active": false, "kinetic_energy": "S 96%", "motion": "stretches B–S"}, {"frequency_cm-1": 426, "symmetry": "Au", "relative_intensity": 0, "raman_active": false, "kinetic_energy": "S 96%", "motion": "stretches B–S"}, {"frequency_cm-1": 431, "symmetry": "Ag", "relative_intensity": null, "raman_active": true, "kinetic_energy": "S 96%", "motion": "stretches B–S"}, {"frequency_cm-1": 431, "symmetry": "Au", "relative_intensity": 0, "raman_active": false, "kinetic_energy": "S 88%", "motion": "stretches B–S"}, {"frequency_cm-1": 431, "symmetry": "Ag", "relative_intensity": null, "raman_active": true, "kinetic_energy": "S 83%, B 17%", "motion": "stretches B–S"}, {"frequency_cm-1": 432, "symmetry": "Ag", "relative_intensity": null, "raman_active": true, "kinetic_energy": "S 97%", "motion": "stretches B–S"}, {"frequency_cm-1": 434, "symmetry": "Au", "relative_intensity": 0, "raman_active": false, "kinetic_energy": "B 80%, S 19%", "motion": "bends B₁₈S₁₈ groups"}, {"frequency_cm-1": 434, "symmetry": "Ag", "relative_intensity": null, "raman_active": true, "kinetic_energy": "B 77%, S 23%", "motion": "bends B₁₈S₁₈ groups"}, {"frequency_cm-1": 437, "symmetry": "Ag", "relative_intensity": null, "raman_active": true, "kinetic_energy": "B 92%", "motion": "bends B₁₈S₁₈ groups"}, {"frequency_cm-1": 438, "symmetry": "Au", "relative_intensity": 0, "raman_active": false, "kinetic_energy": "B 90%", "motion": "bends B₁₈S₁₈ groups"}, {"frequency_cm-1": 440, "symmetry": "Ag", "relative_intensity": null, "raman_active": true, "kinetic_energy": "B 89%", "motion": "bends B₁₈S₁₈ groups"}, {"frequency_cm-1": 444, "symmetry": "Ag", "relative_intensity": null, "raman_active": true, "kinetic_energy": "B 91%", "motion": "bends B₁₈S₁₈ groups"}, {"frequency_cm-1": 444, "symmetry": "Au", "relative_intensity": 0, "raman_active": false, "kinetic_energy": "B 91%", "motion": "bends B₁₈S₁₈ groups"}, {"frequency_cm-1": 449, "symmetry": "Ag", "relative_intensity": null, "raman_active": true, "kinetic_energy": "B 93%", "motion": "bends B₁₈S₁₈ groups"}, {"frequency_cm-1": 451, "symmetry": "Ag", "relative_intensity": null, "raman_active": true, "kinetic_energy": "B 93%", "motion": "bends B₁₈S₁₈ groups"}, {"frequency_cm-1": 522, "symmetry": "Au", "relative_intensity": 0, "raman_active": false, "kinetic_energy": "B 55%, S 45%", "motion": "stretches B–S"}, {"frequency_cm-1": 536, "symmetry": "Au", "relative_intensity": 6, "raman_active": false, "kinetic_energy": "B 59%, S 41%", "motion": "stretches B–S"}, {"frequency_cm-1": 541, "symmetry": "Au", "relative_intensity": 7, "raman_active": false, "kinetic_energy": "B 60%, S 40%", "motion": "stretches B–S"}, {"frequency_cm-1": 592, "symmetry": "Au", "relative_intensity": 0, "raman_active": false, "kinetic_energy": "B 99%", "motion": "stretches B–B antisymmetrically"}, {"frequency_cm-1": 599, "symmetry": "Au", "relative_intensity": 0, "raman_active": false, "kinetic_energy": "B 99%", "motion": "stretches B–B antisymmetrically"}, {"frequency_cm-1": 601, "symmetry": "Au", "relative_intensity": 0, "raman_active": false, "kinetic_energy": "B 99%", "motion": "stretches B–B antisymmetrically"}, {"frequency_cm-1": 619, "symmetry": "Au", "relative_intensity": 2, "raman_active": false, "kinetic_energy": "B 98%", "motion": "stretches B–B antisymmetrically"}, {"frequency_cm-1": 620, "symmetry": "Au", "relative_intensity": 2, "raman_active": false, "kinetic_energy": "B 98%", "motion": "stretches B–B antisymmetrically"}, {"frequency_cm-1": 681, "symmetry": "Ag", "relative_intensity": null, "raman_active": true, "kinetic_energy": "B 90%", "motion": "stretches B–B antisymmetrically"}, {"frequency_cm-1": 683, "symmetry": "Ag", "relative_intensity": null, "raman_active": true, "kinetic_energy": "B 90%", "motion": "stretches B–B antisymmetrically"}, {"frequency_cm-1": 700, "symmetry": "Ag", "relative_intensity": null, "raman_active": true, "kinetic_energy": "B 91%", "motion": "stretches B–B antisymmetrically"}, {"frequency_cm-1": 733, "symmetry": "Ag", "relative_intensity": null, "raman_active": true, "kinetic_energy": "B 100%", "motion": "stretches B–B antisymmetrically"}, {"frequency_cm-1": 753, "symmetry": "Ag", "relative_intensity": null, "raman_active": true, "kinetic_energy": "B 92%", "motion": "stretches B–B antisymmetrically"}, {"frequency_cm-1": 758, "symmetry": "Ag", "relative_intensity": null, "raman_active": true, "kinetic_energy": "B 97%", "motion": "stretches B–B antisymmetrically"}, {"frequency_cm-1": 759, "symmetry": "Ag", "relative_intensity": null, "raman_active": true, "kinetic_energy": "B 92%", "motion": "stretches B–B antisymmetrically"}, {"frequency_cm-1": 762, "symmetry": "Ag", "relative_intensity": null, "raman_active": true, "kinetic_energy": "B 97%", "motion": "stretches B–B antisymmetrically"}, {"frequency_cm-1": 768, "symmetry": "Ag", "relative_intensity": null, "raman_active": true, "kinetic_energy": "B 98%", "motion": "stretches B–B antisymmetrically"}, {"frequency_cm-1": 772, "symmetry": "Au", "relative_intensity": 10, "raman_active": false, "kinetic_energy": "B 84%, S 16%", "motion": "stretches B–S antisymmetrically"}, {"frequency_cm-1": 777, "symmetry": "Au", "relative_intensity": 12, "raman_active": false, "kinetic_energy": "B 84%, S 16%", "motion": "stretches B–S antisymmetrically"}, {"frequency_cm-1": 790, "symmetry": "Ag", "relative_intensity": null, "raman_active": true, "kinetic_energy": "B 86%", "motion": "stretches B–S"}, {"frequency_cm-1": 793, "symmetry": "Ag", "relative_intensity": null, "raman_active": true, "kinetic_energy": "B 86%", "motion": "stretches B–S"}, {"frequency_cm-1": 795, "symmetry": "Au", "relative_intensity": 35, "raman_active": false, "kinetic_energy": "B 87%", "motion": "stretches B–S"}, {"frequency_cm-1": 798, "symmetry": "Au", "relative_intensity": 8, "raman_active": false, "kinetic_energy": "B 96%", "motion": "stretches B–B antisymmetrically"}, {"frequency_cm-1": 800, "symmetry": "Ag", "relative_intensity": null, "raman_active": true, "kinetic_energy": "B 86%", "motion": "stretches B–S"}, {"frequency_cm-1": 803, "symmetry": "Au", "relative_intensity": 2, "raman_active": false, "kinetic_energy": "B 99%", "motion": "stretches B–B antisymmetrically"}, {"frequency_cm-1": 817, "symmetry": "Au", "relative_intensity": 5, "raman_active": false, "kinetic_energy": "B 98%", "motion": "stretches B–B antisymmetrically"}, {"frequency_cm-1": 836, "symmetry": "Au", "relative_intensity": 0, "raman_active": false, "kinetic_energy": "B 100%", "motion": "stretches B–B antisymmetrically"}, {"frequency_cm-1": 900, "symmetry": "Au", "relative_intensity": 41, "raman_active": false, "kinetic_energy": "B 87%", "motion": "stretches B–S"}, {"frequency_cm-1": 913, "symmetry": "Ag", "relative_intensity": null, "raman_active": true, "kinetic_energy": "B 87%", "motion": "stretches B–S"}, {"frequency_cm-1": 923, "symmetry": "Ag", "relative_intensity": null, "raman_active": true, "kinetic_energy": "B 86%", "motion": "stretches B–S"}, {"frequency_cm-1": 926, "symmetry": "Au", "relative_intensity": 67, "raman_active": false, "kinetic_energy": "B 90%"}, {"frequency_cm-1": 927, "symmetry": "Au", "relative_intensity": 100, "raman_active": false, "kinetic_energy": "B 88%", "motion": "stretches B–S"}, {"frequency_cm-1": 935, "symmetry": "Au", "relative_intensity": 63, "raman_active": false, "kinetic_energy": "B 89%", "motion": "stretches B–S"}, {"frequency_cm-1": 938, "symmetry": "Au", "relative_intensity": 14, "raman_active": false, "kinetic_energy": "B 92%", "motion": "stretches B–B"}, {"frequency_cm-1": 941, "symmetry": "Ag", "relative_intensity": null, "raman_active": true, "kinetic_energy": "B 85%", "motion": "stretches B–S"}, {"frequency_cm-1": 955, "symmetry": "Au", "relative_intensity": 6, "raman_active": false, "kinetic_energy": "B 93%", "motion": "stretches B–B antisymmetrically"}, {"frequency_cm-1": 960, "symmetry": "Ag", "relative_intensity": null, "raman_active": true, "kinetic_energy": "B 97%", "motion": "stretches B–B"}, {"frequency_cm-1": 963, "symmetry": "Ag", "relative_intensity": null, "raman_active": true, "kinetic_energy": "B 96%", "motion": "stretches B–B"}, {"frequency_cm-1": 979, "symmetry": "Ag", "relative_intensity": null, "raman_active": true, "kinetic_energy": "B 96%", "motion": "stretches B–B"}, {"frequency_cm-1": 983, "symmetry": "Ag", "relative_intensity": null, "raman_active": true, "kinetic_energy": "B 96%", "motion": "stretches B–B"}, {"frequency_cm-1": 985, "symmetry": "Ag", "relative_intensity": null, "raman_active": true, "kinetic_energy": "B 96%", "motion": "stretches B–B"}, {"frequency_cm-1": 1002, "symmetry": "Au", "relative_intensity": 7, "raman_active": false, "kinetic_energy": "B 97%", "motion": "stretches B–B"}, {"frequency_cm-1": 1004, "symmetry": "Ag", "relative_intensity": null, "raman_active": true, "kinetic_energy": "B 95%", "motion": "stretches B–B symmetrically"}, {"frequency_cm-1": 1010, "symmetry": "Au", "relative_intensity": 8, "raman_active": false, "kinetic_energy": "B 97%", "motion": "stretches B–B"}, {"frequency_cm-1": 1013, "symmetry": "Au", "relative_intensity": 8, "raman_active": false, "kinetic_energy": "B 96%", "motion": "stretches B–B"}]}, "structure": {"cell": {"a": 10.432, "b": 10.465, "c": 10.966, "alpha": 103.44, "beta": 92.16, "gamma": 109.7}, "sites": [["Cs", "2i", 0.0108, 0.1492, 0.3786], ["Cs", "2i", 0.3706, 0.1137, 0.13], ["Cs", "2i", 0.3821, 0.3156, 0.7594], ["Cs", "2i", 0.3787, 0.7445, 0.5297], ["B", "2i", 0.024, 0.3787, 0.8772], ["B", "2i", 0.0315, 0.6618, 0.98], ["B", "2i", 0.0413, 0.4906, 0.1456], ["B", "2i", 0.1332, 0.5615, 0.9179], ["B", "2i", 0.1395, 0.454, 0.0222], ["B", "2i", 0.1414, 0.628, 0.0843], ["B", "2i", 0.1793, 0.8522, 0.3007], ["B", "2i", 0.2302, 0.8237, 0.8565], ["B", "2i", 0.2574, 0.4288, 0.2501], ["S", "2i", 0.0107, 0.232, 0.7362], ["S", "2i", 0.0851, 0.8353, 0.9433], ["S", "2i", 0.1079, 0.4749, 0.2985], ["S", "2i", 0.2577, -0.0007, 0.4314], ["S", "2i", 0.2688, 0.6593, 0.8333], ["S", "2i", 0.2823, 0.776, 0.1935], ["S", "2i", 0.2864, 0.4115, 0.0812], ["S", "2i", 0.3296, 0.9651, 0.7981], ["S", "2i", 0.3697, 0.4067, 0.3607]], "relaxed_in": "r²SCAN", "starting_structure": "a measured one from the Crystallography Open Database"}, "ground_state": {"method": "r²SCAN", "program": "dft", "energy_above_hull_meV_per_atom": 0, "magnetic_order": "none"}, "notes_on_the_results": {"notes": ["The Born charges, as means over directions and each element's atoms, are 1.33 for Cs, 0.52 for B and −1.11 for S. A line's dipole needn't follow from the mean Born charges, since their principal values run from 0.98 to 1.70 for Cs, from −0.34 to 2.75 for B and from −2.69 to −0.34 for S."]}, "run_times": {"this_property": ["r²SCAN DFPT Γ-point phonons, permittivity and Born charges with their ground state (44 atoms, 12 k-points, further k-points of its own for the field's response): 6.0 min on 16 vCPUs (Intel Xeon)."]}}